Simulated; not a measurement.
{"fragment": "SiHF", "formula": "SiHF", "face": "Rh(111)", "about": "Part of a network of reactions for the thermal atomic layer deposition of Rh on itself. The slab was cut from the crystal at rev-vdW-DF2's lattice (a = 3.811 Å), and is 6.6 Å thick, with its lowest 50% of atoms held. In rev-vdW-DF2's tests of this slab with Cl, CO and an adatom, a finer k-mesh than the energies' moved an energy of adsorption by up to 0.01 eV (0.6%), a wider cell (where the site was the same) by 0.04 eV (2.1%), and more held layers by 0.06 eV (3.0%), where the percentages are of those energies' mean size. The clean slab has no moment in rev-vdW-DF2, but r²SCAN+rVV10 has a magnetic state that is 3 meV an atom lower, which isn't used.", "method": "Plane-wave PAW DFT. rev-vdW-DF2 made the structures and vibrations, from starts that learned potentials proposed, and r²SCAN+rVV10, optB88-vdW and RPBE are single points on those structures. optB88-vdW is close kin to rev-vdW-DF2, so their agreement shows little, and RPBE has no dispersion, so it binds large fragments too weakly. A star marks what is adsorbed. Each fragment is alone in its cell on a clean face, where a film that grows is crowded and rough. Energies are electronic, with no zero-point energy unless they say so. The slab is Rh64, with its lowest 32 atoms held, in a cell of 1.01 nm² by 22.5 Å, with a dipole correction. Its k-mesh is 2×2 shifted for structures and 3×3 shifted for energies, which are extrapolated from a Gaussian smearing of 0.2 eV. Each energy had a search for lower electronic states. rev-vdW-DF2's also tested for a magnet, and the other methods have spin only where it found one. Free molecules and solids were relaxed in rev-vdW-DF2 too, in cells and meshes of their own, and each method has one cutoff for them and the slab. Atoms count as bonded within 1.22 times the sum of their covalent radii plus 0.1 Å, and hollows of different stacking aren't told apart. Wavenumbers are with the slab held still, so by the reduced mass the stretch of a bond to one of its atoms is too low, by up to about half where that atom is much the lighter.", "search": "The learned potential PET-MAD relaxed 40 starts, which were made by docking it at random sites. It then tried 16 changes to the lowest. Another learned potential relaxed 96 more starts. DFT relaxed 3 of the proposed structures.", "known_errors": ["Against 9 binding energies of H, O and small molecules on Ru, Rh and Ir, derived from measurements, the mean absolute error was 0.33 eV (29% of the mean size) in rev-vdW-DF2, 0.49 (43%) in r²SCAN+rVV10, 0.33 (29%) in optB88-vdW and 0.29 (25%) in RPBE. In rev-vdW-DF2, all of them were too strong. RPBE's error is mostly that of NH₃ and two alkanes, which it binds too weakly or not at all. In rev-vdW-DF2, 7 differences between them of over 0.2 eV (0.61 on average) were 25% off, and 100% had the right sign. So rev-vdW-DF2 missed our pass mark (0.2 eV and 25%, with differences under 50% off and 85% right in sign). Trends between faces are barely tested. No measured case had a halogen, a precursor or a large ligand, or was on Mo or a compound.", "A random 75 early fragments were searched again, about three times as hard and from another seed. In rev-vdW-DF2 that found a state over 0.1 eV lower (3% of a mean formation energy) in 6 of them, by at most 0.8 eV. The larger ones among them had had about 50 to 65 starts on PET-MAD, where later ones have 112."], "first_starts_that_became_something_else_on_PET-MAD": {"SiF* + H*": 37}, "formation_energy_eV": {"reaction": "HF(g) + SiH4(g) → SiHF* + 2 H2(g)", "rev-vdW-DF2": -2.73, "r²SCAN+rVV10": -2.96, "optB88-vdW": -2.72, "RPBE": -2.12, "range": "0.84 eV, 32% of their mean size (0.24 eV without RPBE)", "signs": "agree"}, "in_rev-vdW-DF2": {"bonded": "Si to 3 Rh", "bonds_to_the_slab_Å": {"Si2–Rh(s)": [2.32, 2.32, 3.03]}, "own_bonds_Å": {"F1–Si2": 1.63, "Si2–H3": 1.5}, "bader_charge_e": 0.58, "bader_charges_e": {"F1": -0.86, "Si2": 2.05, "H3": -0.61}, "work_function_eV": {"clean": 5.43, "with_it": 5.59}, "d_band_centre_of_the_bonded_atoms_when_clean_eV": -1.77, "largest_move_of_a_slab_atom_Å": 0.08, "wavenumbers_cm-1": "40 93 150 208 322 468 788 795 2081", "structure_Å": "F1 0.00 0.00 2.91; Si2 1.13 0.65 1.94; H3 2.10 1.21 2.94; Rh(s) -0.90 -0.52 0.02; Rh(s) 1.84 -0.53 0.07; Rh(s) 0.46 1.86 0.08"}, "run_times": ["a search for a fragment's poses with the learned potential PET-MAD (67 atoms): 196 s on 16 vCPUs (Intel Xeon).", "relaxations with a learned potential, and not DFT (67 atoms): 12 s on one shared H100.", "rev-vdW-DF2 relaxation of a slab, 4 runs (64 to 67 atoms): 27 to 109 s each on 16 vCPUs (AMD EPYC).", "rev-vdW-DF2 single point on a slab, with a search for lower electronic states, 3 runs (64 to 67 atoms): 21 to 561 s each on 16 vCPUs (AMD EPYC, Intel Xeon).", "r²SCAN+rVV10 single point on a slab, with a search for lower electronic states, 2 runs (64 to 67 atoms): 103 to 222 s each on 16 vCPUs (AMD EPYC).", "optB88-vdW single point on a slab, with a search for lower electronic states, 2 runs (64 to 67 atoms): 43 to 49 s each on 16 vCPUs (AMD EPYC).", "RPBE single point on a slab, with a search for lower electronic states, 2 runs (64 to 67 atoms): 26 to 41 s each on 16 vCPUs (AMD EPYC).", "rev-vdW-DF2 force constants of an adsorbate by finite differences in the DFT code (67 atoms): 253 s on 16 vCPUs (AMD EPYC)."]}